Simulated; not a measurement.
{"material": "amorphous Hf₉₀Al₅Si₅ oxynitride with 50% N", "nominal_atomic_percent": {"Al": 1.94, "Hf": 34.88, "N": 30.62, "O": 30.62, "Si": 1.94}, "how_its_cells_were_made": "The learned potential PET-MAD-S 1.6 cooled 6 melts of about 98 atoms (starting temperature 4400 to 4500 K) at 97 to 300 K/ps, with its pressure corrected to DFT's, to 45% of their starting temperature, and then to 300 K in a few ps. VASP, in r²SCAN+rVV10 without spin, then relaxed each glass's atoms and volume at 0 K. Springs kept the hot anions from pairing. So fast a quench leaves more disorder than a real glass has, and the composition may really crystallise or unmix.", "cell": "Number 5 of 6. One cell's values scatter about the glass's.", "atoms_in_the_cell": {"Al": 1, "Hf": 36, "N": 31, "O": 31, "Si": 2}, "structure": {"method": "A learned potential's quench, last relaxed in r²SCAN+rVV10 by our DFT code.", "cubic_cell_side_angstrom": 10.831, "positions_angstrom": {"Al": [[7.74, 0.49, 0.58]], "Hf": [[3.88, 6.54, 7.16], [4.51, 0.93, 1.76], [0.32, 8.23, 3.38], [3.31, 8.81, 1.77], [8.67, 5.61, 2.09], [5.08, 7.43, 10.54], [3.15, 1.44, 6.75], [3.59, 3.18, 4.11], [0.66, 6.04, 6.18], [2.96, 6.29, 3.94], [2.11, 3.11, 1.17], [5.98, 6.25, 4.95], [1.3, 0.27, 2.47], [10.52, 5.29, 9.27], [8.61, 4.83, 5.45], [9.87, 2.52, 0.23], [2.12, 6.24, 0.56], [8.92, 0.04, 3.34], [5.04, 9.8, 7.92], [9.81, 10.18, 8.81], [7.21, 4.8, 10.26], [2.88, 9.11, 5.46], [5.24, 5.18, 1.94], [0.19, 3.28, 3.87], [0.2, 2.69, 7.38], [7.99, 7.63, 8.96], [2.75, 3.8, 8.92], [5.94, 3.5, 6.73], [6.38, 8.64, 2.47], [8.69, 8.3, 5.64], [2.1, 0.49, 9.93], [5.32, 1.79, 9.35], [7.38, 2.86, 3.03], [8.19, 1.89, 8.19], [1.62, 8.03, 8.93], [6.03, 0.02, 4.75]], "N": [[0.12, 7.0, 7.81], [7.75, 6.58, 6.03], [1.82, 1.94, 8.33], [6.41, 0.57, 7.99], [7.96, 9.75, 1.61], [8.87, 0.82, 9.95], [0.93, 9.9, 9.19], [2.14, 9.58, 3.47], [2.9, 10.68, 0.96], [9.12, 4.21, 3.49], [9.89, 3.14, 8.97], [4.53, 5.01, 3.9], [10.16, 9.62, 4.82], [5.06, 10.27, 3.04], [2.76, 1.92, 2.7], [6.78, 3.18, 9.05], [7.11, 4.39, 1.48], [1.83, 7.16, 2.33], [4.33, 7.57, 5.11], [8.6, 1.68, 1.74], [10.81, 1.2, 4.09], [10.0, 0.84, 7.0], [7.27, 9.24, 4.44], [4.72, 7.18, 1.98], [3.02, 7.89, 10.63], [3.17, 8.5, 7.54], [5.48, 5.4, 6.82], [9.21, 8.71, 10.17], [7.54, 1.24, 4.27], [4.27, 2.89, 7.88], [10.61, 9.81, 1.9]], "O": [[1.36, 4.33, 10.46], [5.91, 8.11, 8.69], [1.83, 4.49, 3.77], [0.84, 1.52, 0.36], [2.11, 2.6, 5.56], [8.58, 9.03, 7.54], [3.13, 5.85, 8.89], [7.18, 6.91, 10.72], [3.26, 4.72, 1.46], [2.62, 5.57, 6.01], [10.04, 6.74, 4.73], [9.34, 4.7, 0.27], [6.03, 1.04, 0.36], [0.23, 3.33, 1.88], [4.79, 2.16, 5.43], [9.59, 7.49, 1.93], [10.56, 4.13, 5.78], [1.53, 7.6, 5.06], [0.53, 6.77, 10.38], [8.06, 3.3, 6.7], [8.54, 5.72, 8.83], [7.07, 6.61, 3.05], [1.08, 4.54, 7.86], [5.29, 2.68, 2.67], [3.49, 2.44, 10.54], [5.38, 9.15, 0.64], [1.62, 10.76, 6.07], [6.81, 4.2, 4.74], [4.39, 10.5, 6.1], [5.23, 5.33, 10.61], [3.88, 0.18, 8.9]], "Si": [[9.39, 8.92, 1.04], [0.01, 0.19, 5.57]]}}, "density": {"method": "The volume that VASP's r²SCAN+rVV10 gave after the learned potential's quench.", "known_error": "It was 4% from the measured density (root mean square) in 45 oxide glasses and dense films.", "g_per_cm3": 9.72}, "thermal_conductivity": {"method": "Calculated by the harmonic theory of Allen and Feldman, in r²SCAN+rVV10 without spin, by our plane-wave PAW DFT code. That relaxed the cell's atoms again at its volume, to 0.003 eV/Å, and found its force constants by perturbation theory, at 500 eV and Γ. They were interpolated to 4×4×4 wavevectors, with the long-ranged forces of the Born charges. A mode's diffusivity sums its couplings to the others by the heat flux, and we gave that sum's delta function a Gaussian's standard deviation of 1.2 meV, which is four spacings of the lower half of the modes. The modes have Bose–Einstein statistics, and the structure is frozen at every temperature. Anharmonicity, the long free paths of sound waves, any electrons' heat and a film's interfaces are left out.", "known_error": "It usually reads low, and it failed its check on films. For about 55 bulk oxide glasses at room temperature, it gave a median 0.8 of the measured value, and 0.65 to 1.1 for eight in ten. About a quarter of those were measured as diffusivities, which we multiplied by our own heat capacities. For 19 oxide and nitride films the median was 0.8 too, but that range was 0.5 to 1.6, and it predicted the changes between one laboratory's films no better than assuming none. In–Zn and In–Ga–Zn oxides read 0.45 to 0.75, and no oxide of Hf or Zr could be checked. Other temperatures are nearly unchecked, and the cold values can be much lower still, as Si₃N₄'s was at 100 K.", "at_300_k_w_per_m_k": 0.779, "along_x_y_and_z_at_300_k_w_per_m_k": [0.834, 0.795, 0.707], "by_temperature_w_per_m_k": {"100 K": 0.384, "150 K": 0.52, "200 K": 0.631, "250 K": 0.716, "300 K": 0.779, "400 K": 0.86, "500 K": 0.907, "600 K": 0.936}}, "dielectric_response": {"method": "Perturbation theory in r²SCAN+rVV10 by our DFT code, on a shifted 2×2×2 mesh, with the ions' part from the harmonic modes at Γ. One soft mode can dominate that part in a cell.", "known_error": "These weren't themselves checked against measurements. In 356 oxide cells both constants were a median 2% above those of a method in VASP, whose static constant erred by about 25% against measured oxides. That one was 1.6 to 1.8 times too high for five of nine films with much La or Zr, and only 0.4 to 0.6 of the four highest measured constants, those of Nb₂O₅, SrTa₂O₆, LaLuO₃ and a bismuth borate.", "electronic_dielectric_constant": 5.82, "static_dielectric_constant": 22.8, "mean_born_charges_e": {"Al": 2.76, "Hf": 4.82, "N": -3.26, "O": -2.66, "Si": 3.65}}, "notes_on_the_results": {"remarks": ["1 of the 6 melts showed Bragg peaks at first, and ended amorphous only when cooled again, faster."]}, "run_times": ["r²SCAN+rVV10 relaxation, perturbation theory with a field and Allen–Feldman sums in our DFT code (101 atoms): 862 s on 16 vCPUs (AMD EPYC)."]}